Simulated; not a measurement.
{"formula": "UMo5O16", "space_group": "P2", "property": "dielectric response", "method": {"name": "r²SCAN+U (U = 1 eV on uranium and 2.7 eV on Mo) finite displacements for the vibrations and the Born charges, by forces and Berry phases, and HSE06 perturbation theory for the electronic permittivity, at 0 K, in its magnetic order", "program": "dft", "known_error": "In our tests of this method on magnetic insulators in which HSE06 gave a value, most of them with a U, the electronic permittivity was typically 5% from the measured one (12 crystals, whose mean errors reached 10%), and the static one typically 7% (15, many measured at room temperature, whose mean errors reached 21%), but no tested crystal had a moment on a 4d or 5d metal."}, "notes": ["The indices and the reflectance, at normal incidence, hold well below the gap and above the vibrations, and the polarisability is by Clausius and Mossotti's relation. A single permittivity is a mean over directions, and the single index and the reflectance follow from the mean electronic permittivity. The principal indices are listed lowest first, and the birefringence is their spread.", "Tensors have x along a and y in the plane of a and b, and a Born tensor is that of the atom at its site's listed position, with a row for each direction of the field. An element's sites are numbered in the structure's order.", "The listed frequencies are harmonic, at Γ and transverse, with each degenerate set given once. Stability away from Γ wasn't calculated.", "The static permittivity is for a cell that keeps its shape, so it leaves out any part from a piezoelectric strain.", "The values leave out spin–orbit coupling.", "The remaining notes are on the crystal's structure and ground state.", "The ground state's moments on uranium are the spins alone, without the orbital moments that spin–orbit coupling brings. The real moments on uranium, and their order, may be quite different, or they may vanish.", "The gap in r²SCAN+U may be too narrow, but a U on Mo or W can also open a gap in a crystal that is really a metal.", "r²SCAN+U can choose the wrong magnetic order, or give one to a crystal that really has none."], "caution": "Some of these results are doubtful; see the notes after them.", "structure": {"cell": {"a": 7.201, "b": 4.122, "c": 9.889, "beta": 91.48}, "sites": [["U", "1a", 0, 0.002, 0], ["Mo", "1c", 0.5, 0.1079, 0], ["Mo", "2e", 0.2541, 0.1007, 0.3224], ["Mo", "2e", 0.2431, 0.9016, 0.6857], ["O", "1a", 0, 0.5019, 0], ["O", "1c", 0.5, 0.52, 0], ["O", "2e", 0.0062, 1.0015, 0.2472], ["O", "2e", 0.1905, 1.0106, 0.4948], ["O", "2e", 0.2525, 0.5141, 0.3173], ["O", "2e", 0.2407, 0.4908, 0.6813], ["O", "2e", 0.2876, 0.0204, 0.1213], ["O", "2e", 0.2873, -0.0001, 0.8774], ["O", "2e", 0.501, 0.0124, 0.3463]], "relaxed_in": "r²SCAN+U (U = 1 eV on uranium and 2.7 eV on Mo)", "starting_structure": "a measured one from the Crystallography Open Database"}, "values": {"static_permittivity": 15.7, "electronic_permittivity": 6.0, "ionic_permittivity": 9.74, "refractive_index": 2.45, "principal_refractive_indices": [2.11, 2.476, 2.721], "birefringence": 0.612, "reflectance_below_the_gap": 0.176, "electronic_polarisability_Å3_per_formula_unit": 43.8, "static_permittivity_tensor": [[20.3, 0, -0.4], [0, 9.59, 0], [-0.4, 0, 17.3]], "electronic_permittivity_tensor": [[6.92, 0, -0.62], [0, 4.45, 0], [-0.62, 0, 6.61]], "born_charges_e": [{"site": "U", "mean": 7.12, "tensor": [[6.94, 0, 0.07], [0, 8.05, 0], [0.12, 0, 6.39]]}, {"site": "Mo1", "mean": 5.34, "tensor": [[5.59, 0, -0.61], [0, 5.14, 0], [0.45, 0, 5.28]]}, {"site": "Mo2", "mean": 6.59, "tensor": [[7.48, -0.03, 1.23], [-0.15, 5.26, -0.06], [-0.63, -0.41, 7.03]]}, {"site": "Mo3", "mean": 5.74, "tensor": [[5.93, -0.35, -1.06], [0.03, 5.21, 0.14], [-0.67, 0.48, 6.07]]}, {"site": "O1", "mean": -2.81, "tensor": [[-0.76, 0, 0.05], [0, -6.87, 0], [0.03, 0, -0.8]]}, {"site": "O2", "mean": -1.74, "tensor": [[-0.72, 0, 0.12], [0, -3.66, 0], [-0.08, 0, -0.85]]}, {"site": "O3", "mean": -3.33, "tensor": [[-6.26, -1.16, 0.05], [-0.24, -0.9, -0.04], [-0.05, 0.01, -2.82]]}, {"site": "O4", "mean": -2.12, "tensor": [[-1.02, -0.04, -0.15], [-0.06, -0.87, 0.36], [0.79, 0.96, -4.48]]}, {"site": "O5", "mean": -1.72, "tensor": [[-0.75, 0.24, -0.17], [0.05, -3.67, 0.06], [0.02, 0.29, -0.75]]}, {"site": "O6", "mean": -1.83, "tensor": [[-0.92, -0.22, 0.1], [-0.04, -3.72, -0.04], [0.1, -0.08, -0.85]]}, {"site": "O7", "mean": -2.75, "tensor": [[-3.23, -0.37, 0.47], [-0.16, -0.88, 0.03], [0.82, -0.07, -4.13]]}, {"site": "O8", "mean": -2.65, "tensor": [[-2.66, -0.18, -0.08], [-0.17, -0.89, -0.31], [-0.81, -0.9, -4.41]]}, {"site": "O9", "mean": -1.88, "tensor": [[-4.1, 0.83, -0.2], [0.44, -0.87, -0.03], [0.19, -0.06, -0.68]]}], "infrared_active_frequencies_cm-1": [78, 90, 93, 96, 113, 114, 128, 138, 164, 167, 193, 198, 208, 214, 216, 223, 228, 239, 241, 245, 246, 253, 261, 270, 280, 282, 287, 298, 299, 306, 309, 320, 322, 326, 330, 345, 345, 354, 366, 377, 398, 421, 442, 452, 460, 462, 477, 537, 570, 583, 610, 671, 698, 716, 804, 809, 827, 838, 892, 904, 905, 912, 913], "permittivity_that_each_adds": [0.01, 0.0, 0.39, 0.0, 0.16, 0.0, 0.06, 0.01, 0.1, 0.01, 0.16, 0.0, 0.02, 0.0, 0.0, 0.2, 0.28, 0.5, 0.0, 0.21, 0.03, 0.0, 0.0, 0.0, 0.18, 0.0, 0.05, 0.42, 0.01, 0.01, 0.27, 0.03, 0.15, 0.04, 0.03, 0.04, 0.11, 0.07, 0.48, 0.16, 0.93, 0.23, 0.87, 0.82, 1.04, 0.0, 0.0, 0.0, 0.43, 0.0, 0.64, 0.0, 0.15, 0.0, 0.0, 0.05, 0.11, 0.01, 0.06, 0.08, 0.0, 0.0, 0.14], "other_optical_frequencies_cm-1": [], "highest_polar_longitudinal_frequency_cm-1": 1023}, "ground_state": {"method": "r²SCAN+U", "program": "dft", "energy_above_hull_meV_per_atom": 0, "magnetic_order": "antiferromagnetic"}, "notes_on_the_results": {"notes": ["Perturbation theory here doesn't take r²SCAN with spin, so the electronic permittivity is HSE06's, on the same structure. The field's k-mesh was a little too coarse. So HSE06's response is corrected by half of the change that PBEsol+U shows from that mesh to a converged one, since HSE06's electronic permittivity changed by about that share in our tests. Uncorrected, the mean electronic permittivity is 5.96.", "Of the 9.74 that the ions add to the mean permittivity, 1.04 comes from the vibration at 460 cm⁻¹ (kinetic energy 67% O and 33% Mo), 0.93 from that at 398 cm⁻¹ (67% O and 33% Mo) and 0.87 from that at 442 cm⁻¹ (95% O). The lowest vibration that adds 0.1 or more is at 93 cm⁻¹ (52% U, 33% Mo and 15% O), and adds 0.39. The polar vibrations' mean frequency, weighted by what each adds and taken over inverse squares, is 267 cm⁻¹.", "The lowest optical vibration's kinetic energy is 50% U, 32% Mo and 18% O, and the highest one's 89% O and 11% Mo.", "Where the gap without exact exchange is narrow or closed, as it is here, HSE06's electronic permittivity can be far off.", "For comparison, the crystal was relaxed again and calculated wholly in PBEsol, with a U of 4.38 eV on Mo and 4 eV on uranium. Its volume there is 0.8% smaller. Its gap on the k-mesh is then 1.55 eV. That gives a mean electronic permittivity of 6.37 and a static one of 15.8, with the lowest vibration at 77 cm⁻¹. That relaxation, and any run in PBEsol with phonons or Berry phases, count in this record's times, but not in its values."]}, "run_times": {"this_property": ["r²SCAN+U finite-difference Γ-point phonons with their ground state (44 atoms, 48 k-points, spin-polarised): 4.4 h on 16 vCPUs (AMD EPYC).", "r²SCAN+U single point with Berry-phase polarisation, 67 runs (44 atoms, 5×5×5 k-mesh, spin-polarised): 6.8 to 35 min each on 32 vCPUs, summing to 18 h.", "HSE06 single point (44 atoms, 15 k-points, spin-polarised): 37 min on 16 vCPUs (Intel Xeon).", "HSE06 DFPT permittivity and Born charges with their ground state (44 atoms, 15 k-points, spin-polarised): 3.4 h on 32 vCPUs (Intel Xeon).", "PBEsol+U single point, 4 runs (44 atoms, spin-polarised): from 45 s to 91 s (both of those: 24 k-points) on 16 vCPUs, summing to 4.1 min.", "PBEsol+U search for the lowest filling of the orbitals (44 atoms, 6 k-points, spin-polarised, light settings): 13 min on 4 vCPUs (Intel Xeon).", "PBEsol+U single point with band energies, 4 runs (44 atoms, 75 k-points, spin-polarised): from 3.0 min (bands at 26 k-points) to 6.7 min (bands at 59 k-points) on 16 vCPUs (Intel Xeon), summing to 20 min.", "PBEsol+U DFPT permittivity and Born charges with their ground state (44 atoms, 15 k-points, spin-polarised): 19 min on 16 vCPUs (Intel Xeon).", "PBEsol+U DFPT permittivity and Born charges with their ground state (44 atoms, 36 k-points, 192-point k-mesh for the field's response in a reduced basis, spin-polarised): 26 min on 32 vCPUs (Intel Xeon).", "PBEsol+U relaxation (44 atoms, 24 k-points, spin-polarised, 7 steps): 5.0 min on 16 vCPUs (Intel Xeon).", "PBEsol+U DFPT Γ-point phonons, permittivity and Born charges with their ground state (44 atoms, 36 k-points, 192-point k-mesh for the field's response in a reduced basis, spin-polarised): 6.0 h on 32 vCPUs (Intel Xeon).", "Together these used 989 vCPU-hours."]}}